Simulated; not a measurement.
{"material": "amorphous SiO₂/largely crystalline HfO₂ with an oxide layer of 75% Zr and 25% Ce", "family": "dipole layers between amorphous silica and largely crystalline hafnia", "design": {"dopant": "Ce", "codopant": "Zr", "share": 75}, "added_cations_1e14_per_cm2": {"Ce": 1.81, "Zr": 5.44}, "method": "Learned potentials made this structure. NEP89 quenched the two films, and PET-MAD relaxed them, and then, with every mass set to 25 u, melted the middle of the stack at 5000 K, held it at 3200 K for 4.5 ps, cooled it to 1400 K in 9 ps and then to 100 K, and relaxed it. r²SCAN at 500 eV (PAW, Γ point, dipole correction) then relaxed it for up to 12 steps, towards 0.12 eV/Å. Atoms tagged 0 stayed where the potentials put them, and those tagged 2 moved as one body. The undoped stacks' and crystalline oxides' values were calculated beforehand in the DFT code, with the same PAW files. A threshold shift is the vacuum step of a blank, which is the same stack with a layer of HfO₂, less this stack's.", "check_against_measurements": "This method missed its check: for six elements, differences between mean shifts were 0.32 V off, where 0.25 was allowed and predicting no change gives 0.44. That supports a large change's direction, and not its size. The other quantities are unchecked. No measured shift was compared for Ce. No measured shift was compared for Zr.", "limits": "There is no silicon channel, gate metal or fixed charge, and the layer was put at the interface by hand. The potentials have no explicit long-range electrostatics. PET-MAD's energies favour large dipoles more than r²SCAN's do, so it probably exaggerates differences between layers. The slab's free faces can set its gap. The melt's height is fixed by an assumed volume for each oxide, which the added thickness mostly repeats.", "note": "This is one small glass. Its step scatters from glass to glass by 0.6 to 1.2 V, depending on the layer, so only the mean of many is a prediction. A state's shares are as the DFT code divides it among the atoms, and another division would give other shares.", "zero_of_the_shifts": "The blank only adds HfO₂ to HfO₂, which should shift nothing, yet its vacuum step lies 0.26 ± 0.05 V from that of the stack with no layer, for an unknown cause. So the zero of these shifts is unsure by about that much, and those from the blank were mostly more negative than the measured ones.", "threshold_shift_of_all_cells_V": {"mean": -0.289, "standard_error": 0.06, "cells": 124, "mean_from_the_stack_with_no_layer": -0.02}, "r2SCAN": {"vacuum_step_hafnia_less_silica_eV": 0.165, "slab_gap_eV": 1.439, "highest_filled_state_shares": {"O": 0.94, "Si": 0.0, "Hf": 0.05, "Ce": 0.01, "Zr": 0.01}, "lowest_empty_state_shares": {"O": 0.04, "Si": 0.0, "Hf": 0.0, "Ce": 0.96, "Zr": 0.0}, "threshold_shift_V": -0.619, "largest_force_left_eV_per_angstrom": 0.105, "dopants": {"Ce": {"effective_coordination_number": 5.52, "oxygen_bond_angstrom": 2.244, "share_of_its_oxygens_on_Si": 0.31, "share_of_its_oxygens_on_Hf": 0.85}, "Zr": {"effective_coordination_number": 5.14, "oxygen_bond_angstrom": 2.081, "share_of_its_oxygens_on_Si": 0.28, "share_of_its_oxygens_on_Hf": 0.72}}, "Si_O_Si_bridges": 40, "oxygens_on_one_Si": 16, "O_O_bonds": 0}, "structure_from_the_learned_potentials": {"cell_angstrom": [10.5, 10.5, 30.0], "elements": "O O Si Si Si O O O Si O O Si O O Si O Si O Si Si O O O O O Si O Si O O O O Si O Si Si O O Si O O O O Si O O O O O O Si O O Si O O O O O O Si O Si O Si Si O O O Si Si O O O O O O O Hf O O Hf O Hf O Hf Hf O Hf O Hf Hf O O Hf O O O Hf O O O O O O Hf O O Hf O O Hf O O Hf O Hf O Hf O Hf Hf Hf O Hf O Hf O O O Hf O O O O O O O O O Hf O O Hf O Ce O Zr Zr Zr O O O O O O O O O Ce O O Zr O O Zr O Zr", "tags": "111000111001100110111010000111100000001000100111101011110011111010111000221111211121221112211211222122211221112111112111122122111212121122111112111111111111111111111111", "positions_angstrom": [[7.104, 8.644, 10.548], [0.449, 2.356, 12.566], [10.347, 7.73, 13.015], [5.177, 0.056, 7.18], [10.236, 8.836, 7.566], [8.065, 0.122, 8.879], [5.213, 1.97, 17.935], [0.465, 9.009, 12.047], [9.453, 4.863, 15.792], [1.141, 4.42, 7.96], [4.697, 5.555, 6.0], [4.973, 0.106, 10.279], [10.19, 4.352, 10.864], [2.021, 5.082, 5.595], [1.091, 3.98, 6.393], [1.079, 7.171, 13.956], [5.59, 3.659, 12.572], [6.965, 6.523, 7.143], [10.473, 9.766, 10.627], [4.918, 5.083, 9.825], [0.954, 6.291, 9.669], [5.476, 10.496, 8.743], [8.717, 6.503, 9.636], [4.266, 1.364, 6.781], [8.49, 2.088, 7.15], [3.159, 6.142, 6.125], [2.283, 10.496, 5.81], [7.629, 10.194, 10.384], [9.353, 6.489, 15.818], [1.138, 0.369, 10.635], [5.364, 6.631, 10.128], [9.384, 10.019, 6.77], [2.674, 8.983, 6.323], [4.204, 9.258, 6.901], [2.622, 1.268, 6.793], [8.585, 3.684, 6.807], [8.774, 4.814, 7.987], [2.877, 6.382, 7.713], [2.215, 1.379, 9.943], [6.706, 0.15, 6.574], [2.934, 7.616, 5.442], [1.292, 8.655, 7.155], [3.727, 1.094, 10.453], [8.154, 0.487, 7.301], [1.854, 2.555, 6.215], [8.182, 3.983, 15.424], [3.293, 4.955, 9.722], [6.938, 2.886, 12.988], [5.535, 5.044, 13.443], [9.471, 7.399, 7.373], [5.771, 3.464, 18.266], [7.084, 4.106, 6.216], [5.624, 7.549, 12.586], [0.926, 3.562, 11.623], [6.386, 0.576, 10.979], [4.57, 9.119, 10.805], [10.009, 3.853, 5.96], [5.543, 4.683, 8.363], [6.425, 7.099, 15.001], [9.916, 6.687, 11.88], [10.038, 5.924, 10.453], [2.656, 3.43, 15.127], [5.37, 6.579, 13.896], [2.164, 1.002, 8.353], [5.69, 7.936, 11.03], [2.068, 5.464, 8.776], [1.771, 2.851, 10.386], [5.475, 4.105, 10.983], [9.056, 10.382, 11.191], [8.352, 6.4, 8.006], [6.032, 5.204, 6.89], [10.206, 9.215, 9.147], [9.361, 3.313, 22.914], [1.855, 10.173, 22.295], [9.784, 0.069, 18.87], [7.279, 0.937, 19.894], [1.912, 7.016, 18.761], [7.379, 3.635, 18.348], [3.297, 8.574, 22.744], [0.743, 10.108, 15.117], [7.591, 8.929, 20.729], [0.56, 7.01, 17.115], [9.939, 8.657, 24.558], [5.919, 3.759, 21.678], [1.886, 1.578, 24.22], [3.066, 1.537, 22.557], [0.552, 0.022, 20.651], [4.99, 5.746, 21.666], [5.932, 0.193, 16.675], [4.115, 3.355, 22.71], [8.672, 1.394, 22.709], [0.864, 3.386, 20.447], [9.917, 6.748, 18.804], [6.796, 4.73, 23.454], [6.041, 0.008, 21.374], [2.041, 1.694, 20.652], [9.752, 7.007, 22.673], [7.198, 7.72, 24.485], [5.923, 6.594, 23.533], [7.688, 4.479, 20.933], [9.866, 10.148, 22.419], [1.49, 3.529, 22.42], [1.966, 8.625, 24.374], [6.759, 2.044, 22.211], [10.162, 5.194, 20.856], [0.612, 6.9, 24.134], [1.709, 6.789, 22.435], [5.129, 9.154, 20.012], [8.523, 1.696, 18.594], [2.055, 3.283, 18.585], [1.878, 5.004, 24.443], [8.726, 5.023, 19.234], [10.042, 4.649, 17.324], [2.073, 8.566, 16.799], [2.113, 5.28, 14.346], [4.457, 1.197, 20.672], [8.705, 5.217, 22.675], [9.899, 8.734, 17.064], [0.708, 10.45, 17.136], [2.736, 8.247, 20.805], [3.43, 8.649, 18.918], [3.009, 5.15, 22.734], [0.497, 3.362, 24.114], [10.326, 1.789, 16.969], [8.368, 8.516, 23.08], [9.881, 1.397, 24.402], [6.014, 7.385, 20.512], [9.739, 3.211, 19.282], [1.915, 10.264, 18.971], [7.365, 10.31, 23.078], [0.914, 6.896, 20.536], [9.902, 5.188, 24.455], [2.352, 1.385, 16.746], [5.382, 8.365, 22.296], [7.41, 6.838, 22.095], [2.304, 5.063, 20.602], [3.927, 6.74, 23.795], [4.293, 10.498, 22.982], [7.262, 9.047, 17.496], [5.604, 1.805, 15.292], [1.228, 3.187, 16.667], [10.416, 8.604, 20.383], [10.058, 1.693, 21.152], [0.673, 10.247, 24.008], [7.476, 6.723, 19.218], [3.426, 5.246, 18.533], [4.987, 4.5, 17.302], [0.257, 0.551, 13.343], [7.932, 8.349, 15.509], [3.699, 1.733, 14.579], [9.155, 1.14, 14.192], [3.764, 6.693, 14.331], [9.182, 8.424, 13.849], [1.98, 5.567, 16.515], [4.326, 2.729, 12.98], [4.285, 10.207, 17.943], [5.09, 3.804, 19.738], [1.797, 4.621, 12.503], [6.999, 9.976, 15.074], [2.73, 8.996, 14.706], [0.27, 4.338, 14.957], [2.448, 0.465, 13.54], [8.631, 8.544, 18.973], [7.621, 1.352, 16.863], [4.614, 6.959, 18.926], [7.587, 2.178, 14.76], [4.266, 10.16, 15.32], [3.447, 1.355, 18.911]]}, "structure_after_r2SCAN": {"cell_angstrom": [10.5, 10.5, 30.0], "elements": "O O Si Si Si O O O Si O O Si O O Si O Si O Si Si O O O O O Si O Si O O O O Si O Si Si O O Si O O O O Si O O O O O O Si O O Si O O O O O O Si O Si O Si Si O O O Si Si O O O O O O O Hf O O Hf O Hf O Hf Hf O Hf O Hf Hf O O Hf O O O Hf O O O O O O Hf O O Hf O O Hf O O Hf O Hf O Hf O Hf Hf Hf O Hf O Hf O O O Hf O O O O O O O O O Hf O O Hf O Ce O Zr Zr Zr O O O O O O O O O Ce O O Zr O O Zr O Zr", "tags": "111000111001100110111010000111100000001000100111101011110011111010111000221111211121221112211211222122211221112111112111122122111212121122111112111111111111111111111111", "positions_angstrom": [[7.119, 8.695, 10.53], [0.393, 2.502, 12.506], [10.185, 7.802, 12.93], [5.177, 0.056, 7.18], [10.236, 8.836, 7.566], [8.065, 0.122, 8.879], [4.967, 2.133, 17.625], [0.46, 8.978, 11.954], [9.241, 5.016, 15.444], [1.141, 4.42, 7.96], [4.697, 5.555, 6.0], [4.979, 0.16, 10.276], [10.109, 4.362, 10.726], [2.021, 5.082, 5.595], [1.091, 3.98, 6.393], [0.861, 7.298, 13.964], [5.41, 3.753, 12.501], [6.965, 6.523, 7.143], [10.494, 9.78, 10.59], [4.9, 5.199, 9.77], [0.929, 6.311, 9.63], [5.476, 10.496, 8.743], [8.671, 6.536, 9.619], [4.266, 1.364, 6.781], [8.49, 2.088, 7.15], [3.159, 6.142, 6.125], [2.283, 10.496, 5.81], [7.636, 10.242, 10.39], [9.076, 6.632, 15.46], [1.116, 0.419, 10.62], [5.32, 6.774, 9.918], [9.384, 10.019, 6.77], [2.674, 8.983, 6.323], [4.204, 9.258, 6.901], [2.622, 1.268, 6.793], [8.585, 3.684, 6.807], [8.774, 4.814, 7.987], [2.877, 6.382, 7.713], [2.21, 1.417, 9.93], [6.706, 0.15, 6.574], [2.934, 7.616, 5.442], [1.292, 8.655, 7.155], [3.723, 1.138, 10.425], [8.154, 0.487, 7.301], [1.854, 2.555, 6.215], [8.0, 4.085, 15.128], [3.285, 4.988, 9.72], [6.756, 2.955, 12.819], [5.298, 5.049, 13.502], [9.471, 7.399, 7.373], [5.515, 3.64, 17.909], [7.084, 4.106, 6.216], [5.648, 7.442, 12.433], [0.872, 3.644, 11.505], [6.396, 0.633, 10.961], [4.576, 9.183, 10.822], [10.009, 3.853, 5.96], [5.543, 4.683, 8.363], [6.188, 7.222, 14.925], [9.857, 6.67, 11.849], [10.003, 5.947, 10.406], [2.469, 3.589, 14.872], [5.213, 6.633, 13.793], [2.164, 1.002, 8.353], [5.69, 7.98, 10.937], [2.068, 5.464, 8.776], [1.734, 2.891, 10.306], [5.468, 4.315, 10.966], [9.092, 10.445, 11.167], [8.352, 6.4, 8.006], [6.032, 5.204, 6.89], [10.206, 9.215, 9.147], [9.075, 3.505, 22.544], [1.57, 10.366, 21.925], [9.516, 0.235, 18.516], [7.022, 1.119, 19.604], [1.649, 7.183, 18.39], [7.122, 3.813, 17.983], [3.012, 8.766, 22.374], [0.51, 10.215, 14.822], [7.32, 9.107, 20.382], [0.311, 7.161, 16.735], [9.654, 8.849, 24.189], [5.646, 3.947, 21.337], [1.6, 1.771, 23.85], [2.781, 1.729, 22.187], [0.265, 0.214, 20.297], [4.703, 5.943, 21.286], [5.698, 0.306, 16.433], [3.829, 3.548, 22.34], [8.387, 1.586, 22.339], [0.596, 3.584, 20.083], [9.661, 6.925, 18.431], [6.511, 4.922, 23.084], [5.747, 0.183, 21.046], [1.75, 1.885, 20.288], [9.466, 7.199, 22.303], [6.913, 7.912, 24.115], [5.637, 6.786, 23.164], [7.411, 4.656, 20.562], [9.58, 10.341, 22.049], [1.205, 3.721, 22.05], [1.681, 8.817, 24.004], [6.467, 2.24, 21.88], [9.883, 5.387, 20.494], [0.326, 7.092, 23.764], [1.424, 6.981, 22.065], [4.847, 9.343, 19.658], [8.274, 1.877, 18.332], [1.833, 3.451, 18.226], [1.593, 5.196, 24.073], [8.455, 5.212, 18.876], [9.86, 4.854, 16.969], [1.848, 8.74, 16.494], [1.995, 5.423, 14.125], [4.18, 1.408, 20.327], [8.42, 5.409, 22.305], [9.636, 8.889, 16.706], [0.452, 10.616, 16.813], [2.456, 8.424, 20.436], [3.15, 8.823, 18.559], [2.724, 5.342, 22.365], [0.212, 3.554, 23.744], [10.088, 1.946, 16.612], [8.083, 8.709, 22.71], [9.596, 1.589, 24.032], [5.726, 7.569, 20.149], [9.501, 3.42, 18.896], [1.649, 10.452, 18.631], [7.08, 10.502, 22.708], [0.652, 7.073, 20.162], [9.616, 5.38, 24.085], [2.111, 1.524, 16.374], [5.097, 8.557, 21.927], [7.12, 7.027, 21.728], [2.025, 5.252, 20.225], [3.642, 6.932, 23.425], [4.008, 10.69, 22.612], [6.998, 9.219, 17.21], [5.378, 1.927, 15.047], [0.987, 3.343, 16.336], [10.149, 8.783, 20.028], [9.754, 1.886, 20.755], [0.388, 10.439, 23.638], [7.22, 6.908, 18.88], [3.177, 5.428, 18.186], [4.725, 4.652, 16.927], [0.036, 0.666, 13.116], [7.713, 8.517, 15.274], [3.48, 1.848, 14.375], [8.919, 1.227, 13.902], [3.587, 6.876, 14.068], [8.964, 8.58, 13.579], [1.798, 5.719, 16.237], [4.114, 2.82, 12.752], [4.006, 10.393, 17.611], [4.832, 4.0, 19.371], [1.728, 4.788, 12.267], [6.784, 10.131, 14.786], [2.542, 9.132, 14.418], [0.086, 4.53, 14.626], [2.28, 0.55, 13.31], [8.393, 8.698, 18.672], [7.384, 1.475, 16.618], [4.36, 7.16, 18.536], [7.389, 2.252, 14.571], [4.094, 10.264, 15.042], [3.185, 1.547, 18.577]]}, "run_times": ["melt and quench of 2 cells with the learned potential PET-MAD, 64 runs (168 atoms): 2,177 to 7,781 s each on 4 vCPUs (AMD EPYC, Intel Xeon).", "r²SCAN relaxation, 128 runs (168 atoms): 385 to 3,536 s each on 16 vCPUs (AMD EPYC, Intel Xeon).", "HSE06 single point, 4 runs (168 atoms): 550 to 2,776 s each on 16 vCPUs (AMD EPYC, Intel Xeon)."]}